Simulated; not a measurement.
{"formula": "KTlPbS2", "space_group": "C2/m", "property": "spin–orbit splittings at the band edges", "method": {"name": "r²SCAN with spin–orbit coupling", "program": "dft", "known_error": "In our tests on 11 semiconductors with no atom heavier than tellurium, r²SCAN's split-off energies were typically 5% under the measured ones (in Carrier and Wei, arXiv:cond-mat/0403409), while its gaps are usually too narrow, and its spin splittings have had only one test against measurement (Sakano et al., arXiv:1205.3005)."}, "notes": ["The bands, and so the gap, were made self-consistent with spin–orbit coupling, with no atom moved.", "The crystal has an inversion, which with time reversal keeps every level twofold, so no band's spins are split.", "Coordinates of k are in the reciprocal axes of the conventional cell."], "caution": "The crystal's structure or ground state is in some doubt; see the notes after the results.", "values": {"r²SCAN_gap_without_the_coupling_eV": 1.32, "r²SCAN_gap_with_the_coupling_eV": 1.24, "valence_top_at": "near k = (0, 0.5, 0)", "conduction_bottom_at": "near k = (0.06, 0.48, 0)", "valence_spin_splitting_meV": 0, "valence_spin_splitting_coefficient_α_eV_Å": 0, "conduction_spin_splitting_meV": 0, "conduction_spin_splitting_coefficient_α_eV_Å": 0}, "structure": {"cell": {"a": 12.714, "b": 6.084, "c": 8.172, "beta": 102.58}, "sites": [["K", "4i", 0.1668, 0, 0.0928], ["Tl", "4i", 0.1689, 0, 0.5338], ["Pb", "4i", 0.5261, 0, 0.7776], ["S", "4i", -0.0271, 0, 0.264], ["S", "4i", 0.353, 0, 0.9044]], "relaxed_in": "r²SCAN+rVV10", "starting_structure": "a calculated one from the Alexandria database"}, "ground_state": {"method": "r²SCAN+rVV10", "program": "dft", "energy_above_hull_meV_per_atom": 94, "magnetic_order": "none"}, "notes_on_the_results": {"notes": ["Without the coupling, neither edge is a threefold level that lies clear of the other bands, so no split-off energy is given.", "The remaining notes are on the crystal's structure and ground state.", "The crystal's relaxation moved far from the starting structure.", "Spin–orbit coupling narrows the gap in r²SCAN+rVV10 little, if at all. In our tests on such compounds of Pb, Bi or Po, that gap was typically 20 to 30% narrower than HSE06's, which may itself be too wide."]}, "run_times": {"this_property": ["r²SCAN single point, 2 runs (10 atoms): 10 s (30 k-points) and 19 s (120 k-points) on 4 vCPUs (Intel Xeon).", "r²SCAN single point with band energies (10 atoms, 30 k-points, bands at 79 k-points): 7 s on 16 vCPUs (Intel Xeon).", "r²SCAN single point with band energies, 2 runs (10 atoms, 30 k-points): 14 s (bands at 15 k-points) and 17 s (bands at 32 k-points) on 4 vCPUs (Intel Xeon).", "r²SCAN+SOC single point with band energies (10 atoms, 30 k-points, with a search for the band edges over many further k-points): 17 s on 16 vCPUs (Intel Xeon).", "Together these used 10 vCPU-minutes."]}}